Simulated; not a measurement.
{"formula": "Ba3MgGeN4", "space_group": "Pnna", "property": "relaxed structure and formation energy", "method": {"name": "r²SCAN", "program": "dft", "known_error": "On compounds other than oxides and halides in our tests, it missed measured formation enthalpies by 0.06 eV per atom and volumes by 1.6% on average. Its competing phases and elements may have used any of our builds. Put on one zero, their energies agreed within 0.13 meV per atom in nine of ten, but about one magnetic run in fifty ended in another state."}, "notes": ["A learned potential took the relaxation's first steps, and DFT finished it. No distortion of lower symmetry was looked for, except any that an order of spins or orbitals brings, so the crystal may be unstable against one.", "The hull is built from a list of measured and predicted phases of these elements, in the same method. Most of those were relaxed by a learned potential and then loosely by DFT, which in a few left the potential's cell as it was.", "A label such as Ba1 counts that element's sites, in the structure's order.", "The formation energy is relative to bcc Ba, hcp Mg, diamond Ge and N₂ molecules.", "Our list of phases has no other structure of this formula, so none was compared.", "The gap in r²SCAN is typically 20 to 30% too narrow, by our tests."], "values": {"formation_energy_eV_per_atom": -0.776, "energy_above_hull_meV_per_atom": 0, "cohesive_energy_eV_per_atom": 4.2, "band_gap_eV": 1.83, "gap_is_direct": false, "least_direct_gap_eV": 2.02, "density_g_per_cm3": 5.63, "volume_Å3_per_atom": 18.52, "magnetic_order": "none", "dimensions_of_bonding": 3, "is_polar": false, "nearest_neighbours_Å": {"Ge–N": 1.9, "Mg–N": 2.12, "Ba–N": 2.72}, "neighbours": {"Ba1": "6 N (2 at 2.78, 2 at 2.80 and 2 at 3.14 Å)", "Ba2": "6 N (4 at 2.72 to 2.79 and 2 at 3.20 to 3.54 Å), 1 Ge at 3.33 Å and 1 Mg at 3.40 Å [1 more N at 3.80 Å]", "Mg": "4 N (2 at 2.12 and 2 at 2.13 Å) [MgN₄, with angles of 89, 106, 119 and 134°]", "Ge": "4 N (2 at 1.90 and 2 at 1.93 Å) [GeN₄ tetrahedron, angles 102 to 116°]", "N1": "1 Ge at 1.93 Å, 1 Mg at 2.12 Å and 4 Ba (1 at 2.76, 2 at 2.79 and 1 at 3.14 Å)", "N2": "1 Ge at 1.90 Å, 1 Mg at 2.13 Å and 5 Ba (3 at 2.72 to 2.80 and 2 at 3.20 to 3.54 Å)"}, "shortest_distances_of_other_pairs_Å": {"Mg–Ge": 2.71, "Ba–Ge": 3.28, "Ba–Ba": 3.6}, "lowest_mixture_of_other_formulas": [{"formula": "Ba3Ge2N2", "space_group": "P2_1/m", "share_of_atoms": 0.389, "formation_energy_eV_per_atom": -0.759, "structure_is_from": "the Materials Project"}, {"formula": "BaN2", "space_group": "C2/c", "share_of_atoms": 0.343, "formation_energy_eV_per_atom": -0.68, "structure_is_from": "the Materials Project"}, {"formula": "Mg3N2", "space_group": "Ia-3", "share_of_atoms": 0.185, "formation_energy_eV_per_atom": -0.922, "structure_is_from": "the Materials Project"}, {"formula": "Ba12N7", "space_group": "P2/m", "share_of_atoms": 0.083, "formation_energy_eV_per_atom": -0.624, "structure_is_from": "our own calculations"}], "energy_above_that_mixture_meV_per_atom": -25}, "structure": {"cell": {"a": 6.217, "b": 10.576, "c": 10.141}, "sites": [["Ba", "4c", 0.25, 0, 0.0904], ["Ba", "8e", 0.1147, 0.1558, 0.41], ["Mg", "4d", 0.6618, 0.25, 0.25], ["Ge", "4c", 0.25, 0, 0.7666], ["N", "8e", 0.0282, 0.0838, 0.6661], ["N", "8e", 0.1315, 0.6352, 0.6334]], "relaxed_in": "r²SCAN", "before_relaxation": {"source": "a calculated one from the Materials Project", "space_group": "Pnna", "cell": {"a": 6.297, "b": 10.702, "c": 10.254}, "sites": [["Ba", "4c", 0.25, 0, 0.0911], ["Ba", "8e", 0.1145, 0.1556, 0.4103], ["Mg", "4d", 0.6619, 0.25, 0.25], ["Ge", "4c", 0.25, 0, 0.7673], ["N", "8e", 0.0272, 0.0836, 0.6671], ["N", "8e", 0.1318, 0.6353, 0.6333]]}}, "notes_on_the_results": {"notes": ["Through its 6 N, Ba1 shares faces with 2 Ba, edges with 4 Ba and 3 Ge, and corners with 8 Ba (Ba–N–Ba 116 to 158°) and 6 Mg. Through its 6 N, Ba2 shares a face with 1 Ba, edges with 6 Ba, 2 Mg and 1 Ge, and corners with 6 Ba (Ba–N–Ba 116 to 158°), 2 Mg and 4 Ge. Through its 4 N, Mg shares edges with 4 Ba and 2 Ge, and corners with 10 Ba. Through its 4 N, Ge shares edges with 5 Ba and 2 Mg, and corners with 8 Ba.", "The relaxed crystal is itself among the listed phases, one from the Materials Project, and the Materials Project or the COD lists a sample in its space group.", "No moments survive from a start with parallel spins.", "The band gap is indirect, from the zone-boundary point k = (0, 0.5, 0.5) to Γ. The least direct gap lies at a point near k = (0, 0, 0.11). Here k is in the reciprocal axes of the conventional cell."]}, "run_times": {"relaxation_and_ground_state": ["The learned potential PET-MAD, first guess at the structure, which DFT may not use (36 atoms): 13 s on 4 vCPUs (Intel Xeon).", "r²SCAN single point, 2 runs (36 atoms): 12 s (16 k-points, spin-polarised) and 14 s (60 k-points) on 16 vCPUs (AMD EPYC).", "r²SCAN relaxation (36 atoms, 16 k-points, 5 steps): 13 s on 16 vCPUs (AMD EPYC).", "r²SCAN single point with band energies, 3 runs (36 atoms, 16 k-points): from 12 s (bands at 7 k-points) to 28 s (bands at 55 k-points) on 16 vCPUs (AMD EPYC), summing to 58 s.", "Together these used 27 vCPU-minutes."]}}